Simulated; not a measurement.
{"formula": "Pd4Pt4Ag", "space_group": "I4/mmm", "property": "Bader charges", "method": {"name": "r²SCAN, with Bader's analysis of the density", "program": "our DFT code", "known_error": "In our tests on over 100 crystals, our DFT code's and VASP's mean charges of an element differed by 0.01 e in the median, and by about 0.3 e at most, in perchlorates, where our DFT code's match a calculation with all the electrons."}, "notes": ["A Bader charge is not an oxidation state: in a salt it's usually smaller, and in an alloy it also counts how the atoms share the space.", "Our own script averages the atoms' charges, and gives any maximum of the density on a bond between two like atoms of a non-metal or metalloid to those atoms.", "Electrons between the atoms, as in an electride, count as an atom's unless the density has a maximum there.", "The values leave out spin–orbit coupling."], "values": {"mean_charges_e": {"Pd": 0.07, "Pt": -0.13, "Ag": 0.22}, "mean_basin_volumes_Å3": {"Pd": 14.5, "Pt": 16.3, "Ag": 14.2}}, "structure": {"cell": {"a": 8.409, "c": 3.885}, "sites": [["Pd", "8h", 0.3327, 0.3327, 0], ["Pt", "8i", 0.3349, 0, 0], ["Ag", "2a", 0, 0, 0]], "relaxed_in": "r²SCAN", "starting_structure": "a calculated one from the Alexandria database"}, "ground_state": {"method": "r²SCAN", "program": "our DFT code", "energy_above_hull_meV_per_atom": 31, "magnetic_order": "none"}, "run_times": {"this_property": ["Our DFT code, r²SCAN single point with Bader charges (9 atoms, 648 k-points): 24 s on 4 vCPUs (AMD EPYC)."]}}